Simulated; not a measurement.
{"formula": "Rb2WBr4Cl2", "space_group": "C2/m", "property": "magnetic ordering temperature, exchange couplings and magnons", "method": {"name": "r²SCAN+U+rVV10 (U = 3 eV on W) fit to collinear orders' energies, with a classical Monte Carlo", "program": "The DFT code and UppASD 6.0.2", "known_error": "On oxides and fluorides with a U it was mostly too low, and came within a quarter of the measured ordering temperature for 7 of 9 in our first test but only 1 of 11 in a second, where it gave 0.1 to 2 times the measured one, and it was far too high for a ferromagnetic iodide."}, "notes": ["The couplings are from the energies of collinear orders, with the relaxed crystal held. 14 runs were made, in cells of up to 36 atoms. The k-meshes have 10 to 24 points.", "The Curie–Weiss temperature is much rougher than an ordering temperature, and can have the wrong sign where couplings compete.", "A coupling's neighbours are the number of such pairs that an atom of its first site has, on average.", "With the same couplings, quantum spins S would have mean-field and Curie–Weiss temperatures (S + 1)/S times as large as these classical ones.", "With a U the couplings and magnons may still be too strong. Classical spins order too low, which can hide that in the temperature.", "The values leave out spin–orbit coupling.", "The remaining notes are on the crystal's structure and ground state.", "The magnetic orders were compared without spin–orbit coupling, which is strong on W, and can change which is lowest.", "r²SCAN+U+rVV10 can choose the wrong magnetic order, or give one to a crystal that really has none."], "caution": "Some of these results are doubtful; see the notes after them.", "values": {"neel_temperature_K": 3.8, "mean_field_temperature_K": 13, "curie_weiss_temperature_K": -10, "model_keeps_the_order": true, "magnon_bandwidth_meV": 4.1, "fastest_magnon_speed_km_per_s": 3.3, "mean_spins_with_what_they_induce_μB": {"W": 2.0}, "chief_couplings": [{"pair": "W–W", "distance_Å": 6.11, "neighbours": 2, "spins": "parallel", "J_meV": 0.25}, {"pair": "W–W", "distance_Å": 7.2, "neighbours": 4, "spins": "half opposed", "J_meV": -0.07}, {"pair": "W–W", "distance_Å": 7.31, "neighbours": 2, "spins": "opposed", "J_meV": -1.48}, {"pair": "W–W", "distance_Å": 8.89, "neighbours": 4, "spins": "half opposed", "J_meV": 0.02}]}, "structure": {"cell": {"a": 12.403, "b": 7.314, "c": 6.109, "beta": 97.67}, "sites": [["Rb", "4i", 0.3458, 0, 0.2283], ["W", "2a", 0, 0, 0], ["Br", "8j", 0.0976, 0.2484, 0.2501], ["Cl", "4i", 0.1466, 0, 0.789]], "relaxed_in": "r²SCAN+U+rVV10 (U = 3 eV on W)", "starting_structure": "a calculated one from the Alexandria database"}, "ground_state": {"method": "r²SCAN+U+rVV10", "program": "dft", "energy_above_hull_meV_per_atom": 24, "magnetic_order": "antiferromagnetic"}, "notes_on_the_results": {"notes": ["They are fitted to E = −Σ J e·e over pairs of unit vectors, so a positive J favours parallel spins. There are 4 couplings, out to 8.9 Å, which take in those of longer bonds. The fit misses the energies by 0.02 meV per spin, where those energies span 3.6 meV per spin.", "All of one atom's couplings add up to: W +3.46 meV. In such a sum each counts as positive where it favours this order. In the model, parallel spins lie 3.1 meV per spin above this order, with the structure held.", "In the model this order is stable against every small turn, so no spiral, canting or other order lies lower.", "In one direction its order has next to no stiffness, since its layers or chains are hardly coupled or since couplings cancel, and a lone layer or chain of such spins never quite orders. So the Monte Carlo's figure is only an estimate: the temperature at which the order spreads across the finite sample that was simulated, or across one of its layers. Whether and where the real crystal orders would depend on its anisotropy and on quantum fluctuations, which are left out.", "The magnons are from linear spin-wave theory without anisotropy. The long waves' speed in the slowest direction couldn't be settled.", "The remaining notes are on the crystal's structure and ground state.", "The gap in r²SCAN+U+rVV10 may be too narrow, but a U on Mo or W can also open a gap in a crystal that is really a metal."]}, "run_times": {"this_property": ["r²SCAN+U+rVV10 single point, 14 runs (spin-polarised): from 12 s (18 atoms, 18 k-points) to 44 s (36 atoms, 12 k-points) on 16 vCPUs (Intel Xeon), summing to 6.0 min.", "UppASD, classical Heisenberg Monte Carlo temperature scan with the model's ground state and spin waves (2 spins and 12 couplings per cell, supercells of some thousands of spins): 23 s on 16 vCPUs (AMD EPYC).", "Together these used 1.7 vCPU-hours."]}}